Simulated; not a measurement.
{"formula": "MnMoO3(SeO3)·H2O", "space_group": "P-1", "property": "band gap", "method": {"name": "HSE06, without phonons or spin–orbit coupling", "program": "dft", "known_error": "In our tests on 44 magnetic insulators of 3d metals, HSE06 missed the measured gap, mostly an edge of absorption, by 0.7 eV on average, and was usually too wide."}, "notes": ["The least direct gap is taken within one spin.", "Excitations within a partly filled d shell can absorb light far below this gap.", "Coordinates of k are in the reciprocal axes of the conventional cell.", "The remaining notes are on the crystal's structure and ground state.", "r²SCAN+U can choose the wrong magnetic order, or give one to a crystal that really has none."], "structure": {"cell": {"a": 5.012, "b": 6.766, "c": 9.058, "alpha": 91.84, "beta": 96.97, "gamma": 110.09}, "sites": [["Mn", "1a", 0, 0, 0], ["Mn", "1h", 0.5, 0.5, 0.5], ["Mo", "2i", 0.2049, 0.9072, 0.6034], ["H", "2i", 0.398, 0.3775, 0.1343], ["H", "2i", 0.4563, 0.7262, 0.9838], ["Se", "2i", 0.1474, 0.6909, 0.2444], ["O", "2i", 0.1462, 0.9682, 0.7804], ["O", "2i", 0.1574, 0.1873, 0.5086], ["O", "2i", 0.223, 0.7866, 0.0816], ["O", "2i", 0.2637, 0.668, 0.6084], ["O", "2i", 0.3386, 0.5322, 0.276], ["O", "2i", 0.3662, 0.2705, 0.0527], ["O", "2i", 0.3723, 0.9116, 0.3756]], "relaxed_in": "r²SCAN+U (U = 1.7 eV on Mn and 2.7 eV on Mo)", "starting_structure": "a calculated one from the Materials Project"}, "values": {"band_gap_eV": 2.65, "gap_type": "between opposite spins", "valence_top_at": "zone-boundary point k = (0, 0.5, 0)", "conduction_bottom_at": "zone-boundary point k = (−0.5, 0.5, 0.5)", "least_direct_gap_eV": 2.75, "least_direct_gap_at": "zone-boundary point k = (0, 0, 0.5)", "sizes_of_the_largest_moments_within_atomic_spheres_μB": {"Mn": 4.23}}, "ground_state": {"method": "r²SCAN+U", "program": "dft", "energy_above_hull_meV_per_atom": 0, "band_gap_eV": 1.72, "magnetic_order": "ferrimagnetic"}, "notes_on_the_results": {"notes": ["The valence top is in the spin of the positive moments, and the conduction bottom in the other.", "The remaining notes are on the crystal's structure and ground state.", "Its opposed Mn moments are equal, as in an antiferromagnet, and it counts as ferrimagnetic only because no symmetry relates their sites."]}, "run_times": {"this_property": ["HSE06 single point with band energies (24 atoms, 24 k-points, bands at 4 k-points, spin-polarised): 66 s on 16 vCPUs (AMD EPYC)."]}}